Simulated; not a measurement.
{"formula": "PtSi", "space_group": "Pnma", "property": "relaxed structure and ground state", "method": {"name": "r²SCANh", "program": "dft", "in_general": "The crystal is relaxed with density functional theory in a plane-wave PAW code, using r²SCANh, a hybrid of r²SCAN with a tenth of exact exchange, with spin. DFT starts from a learned potential's guess (PET-MAD or PET-OMat) where that lies near the starting structure, and from the starting structure too where the guess goes far. A few collinear magnetic orders are tried wherever a moment survives, and the relaxation keeps the starting symmetry unless such an order lowers it. All this is at 0 K, for perfectly ordered crystals, without zero-point energy, spin–orbit coupling, a Hubbard U or long-range dispersion forces. Here r²SCAN relaxes each crystal first and searches its magnetic orders. r²SCANh then relaxes it again on a coarser k-mesh, and its energy is corrected to the usual mesh by the change that r²SCAN shows between the two. That leaves an error of about 2 meV per atom in an insulator, and up to 20 in a metal. Where both functionals give a crystal no moments and a gap of over 0.15 eV, and r²SCAN shows that the coarser mesh displaces its structure, that is corrected in the same way."}, "notes": ["r²SCANh began from r²SCAN's result, and ran on a coarser k-mesh. Its energy is corrected to the usual mesh by the change that r²SCAN shows between the two, which in a metal leaves it uncertain by 5 to 20 meV per atom."], "values": {"volume_Å3_per_atom": 14.95, "density_g_per_cm3": 12.4, "formation_energy_eV_per_atom": -0.754, "band_gap_eV": 0.0, "magnetic_order": "none"}, "structure": {"cell": {"a": 5.62, "b": 3.572, "c": 5.957}, "sites": [["Pt", "4c", 0.0069, 0.25, 0.1937], ["Si", "4c", 0.3221, 0.25, 0.9192]], "relaxed_in": "r²SCANh", "starting_structure": "a measured one from the Crystallography Open Database", "before_relaxation": {"space_group": "Pnma", "cell": {"a": 5.577, "b": 3.587, "c": 5.916}, "sites": [["Pt", "4c", 0.0044, 0.25, 0.1922], ["Si", "4c", 0.323, 0.25, 0.917]]}}, "measured": ["Measured at an unlisted temperature: a = 5.577 Å, b = 3.587 Å and c = 5.916 Å (Graeber et al., Acta Crystallographica B 29, 1991, 1973; COD 2106969). The relaxed volume is 1.1% larger. In the measured cell, the relaxed fractional coordinates put every atom within 0.02 Å of its measured place."], "notes_on_the_results": {"notes": ["Relaxed PtSi: space group Pnma, 8 atoms in the primitive cell, 14.95 Å³ per atom, 12.40 g/cm³", "Neighbours: Pt has 6 Si at 2.41 to 2.66 Å and 4 Pt (2 at 2.89 and 2 at 2.92 Å). Si has 6 Pt at 2.41 to 2.66 Å and 2 Si at 2.85 Å.", "Formation energy: −0.754 eV per atom, from fcc Pt (space group Fm-3m, ferromagnetic in the lowest state that our search found in r²SCANh, unlike the real metal) and Si (space group Fd-3m).", "Magnetism: no moments. No lower state with moments came from a search in r²SCAN, or from a start with high spins in r²SCANh.", "r²SCAN had relaxed the crystal to 15.08 Å³ per atom.", "Band gap (r²SCANh): none, so it is a metal."]}, "run_times": {"this_calculation": ["r²SCAN single point, 7 runs (8 atoms): from 7 s (72 k-points, spin-polarised) to 15 s (756 k-points) on 4 vCPUs (Intel Xeon), summing to 75 s.", "r²SCAN relaxation, 2 runs (8 atoms): 12 s (756 k-points, 5 steps) and 13 s (320 k-points, 6 steps) on 16 vCPUs (Intel Xeon).", "r²SCANh single point, 3 runs (8 atoms, 108 k-points): from 36 s to 71 s (spin-polarised) on 16 vCPUs (Intel Xeon), summing to 2.9 min.", "r²SCANh relaxation (8 atoms, 108 k-points, 4 steps): 1.9 min on 16 vCPUs (Intel Xeon).", "Together these used 88 vCPU-minutes."]}}